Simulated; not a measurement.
{"formula": "MoCuP2", "space_group": "P6_3/mmc", "property": "optical response and colour of a metal", "method": {"name": "r²SCAN", "program": "dft", "known_error": "In our tests on 21 metals, its reflectance near 633 nm missed the measured one by 4 percentage points in the median, but by 19 to 28 in copper, TiN and AuAl₂, and in an earlier test by 38 in VN."}, "notes": ["The spectrum is that of independent particles, without local fields or spin–orbit coupling. The free electrons' damping isn't calculated, but taken as 0.1 eV. The transitions between bands are smeared by 0.1 eV, and their lifetimes, which would smooth peaks and dips, are left out.", "A reflectance is a flat surface's at normal incidence, and the colour is that of its mirror reflection in daylight. They and ε are means over polarisations. The film is free-standing and has that mean ε, and the sunlight is AM1.5G. The sphere is far smaller than the wavelength, and a value for a range is a mean over photon energy. The dip is the lowest clear local minimum from 390 to 750 nm, and its place is only rough.", "r²SCAN puts the filled d bands of Cu too high, so any transitions from them begin too low, in a true metal by some tenths of an eV.", "The lowest plasmon is taken as the first energy at which ε₁ rises through zero with an ε₂ under 2, or under 5 if that zero is sharp. The strongest peak of energy loss can lie far higher. Over 8 eV ε₁ often grazes zero, so the plasmon can be many eV wide, and another zero could have counted. Its energy hasn't been tested against measurement."], "values": {"unscreened_plasma_energy_of_free_electrons_eV": 4.04, "least_unscreened_plasma_energy_over_polarisations_eV": 3.41, "polarisation_of_plasmon_and_onset": "across c", "lowest_plasmon_eV": 20.6, "interband_onset_eV": null, "reflectance_percent": {"450 nm": 46, "550 nm": 50, "633 nm": 45, "650 nm": 46}, "permittivity_at_633_nm": {"ε1": 10, "ε2": 15}, "dip_in_reflectance": {"wavelength_nm": 630, "reflectance_percent": 45}, "interband_ε2": {"0.5 eV": 14, "0.75 eV": 16, "1 eV": 24, "1.25 eV": 25, "1.5 eV": 17, "2 eV": 15, "3 eV": 18, "5 eV": 11}, "colour_CIELAB": {"L*": 75, "a*": -3, "b*": 1, "C*": 3}, "sunlight_absorbed_by_an_opaque_piece_percent": 50, "daylight_through_a_10_nm_film_percent": 23, "width_of_hyperbolic_range_eV": 0.0, "absorption_of_a_small_sphere_in_water_um2_per_um3": {"400 to 700 nm": 11, "700 to 1350 nm": 4.9}, "mean_interband_ε2_from_800_to_2500_nm": 20}, "structure": {"cell": {"a": 3.43, "c": 11.326}, "sites": [["Mo", "2b", 0, 0, 0.25], ["Cu", "2a", 0, 0, 0], ["P", "4f", "1/3", "2/3", 0.1222]], "relaxed_in": "r²SCAN", "starting_structure": "a calculated one from the Alexandria database"}, "ground_state": {"method": "r²SCAN", "program": "dft", "energy_above_hull_meV_per_atom": 91, "magnetic_order": "none"}, "notes_on_the_results": {"notes": ["The free electrons' plasma energy is 4.04 eV (4.3 across c and 3.4 along c). The plasmon is given for light polarised across c, where the crystal conducts best. That polarisation's ε₁ first rises through zero at 0.73 eV, but with an ε₂ of 27 that is too damped to count as a plasmon. The lowest zero that is sharp, or has little loss, is the plasmon at 20.60 eV.", "Up to 8 eV, the mean ε₂ of the transitions between bands has local peaks of 25 at 1.2 eV, 20 at 2.3 eV and 12 at 6.2 eV. For light polarised across c, the ε₂ of the transitions between bands is already over 1 at 0.3 eV, the lowest energy that is looked at, so no onset is given. A clear window, in which it stays under 1 just above the plasmon, is looked for only where the plasmon lies under 5 eV.", "The absorption of a small sphere of it in water has no strong, clear peak between 0.5 and 5 eV, but rises to 42 μm² per μm³ by 5 eV. The sphere's plasmon needs ε₁ near −3.5 and a small ε₂.", "From 5.27 eV to 6.13 eV, ε₁ is negative for one polarisation and positive for another, and that is the widest of several such stretches. But to count as hyperbolic it has to be larger in size than ε₂ in both, and no such range is 0.05 eV wide. Within that stretch it comes nearest at 5.76 eV, where ε is 2.4 + 12i across c and −2.3 + 11i along c."]}, "run_times": {"this_property": ["r²SCAN single point with independent-particle optics (8 atoms, 676 k-points, 90 bands, k·p interpolation between the k-points): 2.0 min on 4 vCPUs (Intel Xeon)."]}}